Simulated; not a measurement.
{"film": "Mo", "face": "Mo(110)", "precursor": "Mo(CH2CHCH2)Cp(CO)2", "co_reactants": ["(CH3)3CNH2"], "abbreviations": {"CpH": "cyclopentadiene, C5H6", "Cp": "cyclopentadienyl, C5H5"}, "about": "A calculated cycle of thermal atomic layer deposition (ALD), in growth on one face of the film itself, so it says nothing of nucleation on another material. Its values are calculated, and use a measurement only where they say so. The precursor and the process may never have been tried, and volatility wasn't calculated. * marks an adsorbed species, (g) a gas and (s) a solid. Formulas show which atoms are joined, and no multiple bonds.", "caveat": "In rev-vdW-DF2's tests of this slab with Cl, CO and an adatom, a finer k-mesh than the energies' moved an energy of adsorption by up to 0.03 eV (1.5%), a wider cell (where the site was the same) by 0.02 eV (0.8%), and more held layers by 0.02 eV (0.9%), where the percentages are of those energies' mean size. ", "series": ["Thermal ALD on Mo(110) with (CH3)3CNH2, in which the metal's precursor changes", "Thermal ALD on Mo(110) from Mo(CH2CHCH2)Cp(CO)2, in which the co-reactant changes", "Thermal ALD from Mo(CH2CHCH2)Cp(CO)2 and (CH3)3CNH2, in which the film or its face changes"], "conditions": "Mo(CH2CHCH2)Cp(CO)2 at 10 Pa for 2 s, then (CH3)3CNH2 at 100 Pa for 10 s, each followed by 5 s in vacuum.", "method": {"slab": "The slab was cut from the crystal at rev-vdW-DF2's lattice (a = 3.149 Å), and is 6.7 Å thick, with its lowest 50% of atoms held.", "dft": "Plane-wave PAW DFT in our DFT code. Each adsorbed fragment and each step was calculated alone on a slab about 11 to 14 Å wide. Learned potentials proposed poses and paths, and rev-vdW-DF2 gave the structures and the adsorbates' harmonic vibrations. r²SCAN+rVV10, optB88-vdW and RPBE are single points on those. optB88-vdW is close kin to rev-vdW-DF2, so their agreement shows little. RPBE has no dispersion, and can leave a molecule unbound on those structures, which acts as a false barrier to its landing, so its kinetics means little for bulky precursors.", "network": "The steps were listed by rule: the loss of each ligand, the scissions of small fragments, chosen transfers of H and of ligands, and the ways to volatile products. A step outside that list may be faster. A metal complex or silane that any of our cycles doses is taken only in the pose in which it lands, even where a step makes it on the face. Some have a form that is lower by 0.2 to about 2 eV, so such a step can be far too slow. A larger ligand breaks down only by the one or two routes that a rough search with the learned potential PET-MAD found easiest, and takes H in one order. That choice matters: for one Ru precursor, adding other cycles' carbon fragments cut the growth 7 to 600 times, and the precursor's own deposition thousands of times.", "rates": "Harmonic transition-state theory, on the adsorbates' own modes less a saddle's lowest, with those under 50 cm⁻¹ raised to that, and ideal gases with their full entropy. There's no tunnelling, and equivalent paths count once. Diffusion and a molecule's landing in its adsorbed state are assumed to have no barrier. An atom joins or leaves a solid, with no barrier, as a bare adatom. On a flat face a lone one usually lies well above the solid, so the last ligand may leave more easily at a real step or island. A metal atom can also do so with one of the face's O, as at a kink, and in a further run with one halogen. Either can give etching, which may or may not be real. Where DFT's layers of a compound film's own elements, or of Al or Zn, gather into islands, atoms also pass straight between those and the solids, which can speed etching as well as growth, though a step's values are a lone adatom's. Other atoms first have to leave theirs.", "simulation": "Our own mean-field rate equations, with 15 sites a nm² and nothing fitted to measurements, ran from the clean face for up to 100 cycles. Residues can go on building up for thousands, so even a growth that isn't marked as still changing may later fall, or stop. By-products never return, one with a metal, Si or B but no C or H leaves no faster than its vapour pressure in that functional allows (where it isn't also a reactant, and the calculated solids and 100 Pa of O2 can make it up; RPBE's is often many powers of ten above the others', and can give false etching), and the face keeps its structure. In a cycle, residues stay on top and block the face, and a solid that their chemical potentials favour is only noted. The precursor was also run by itself, on the steps that all its cycles on this face share, and once more with its metal's carbides, nitrides, oxides and phosphides free to grow and one atomic layer of the film within reach. Any carbon of its own can also become graphite, with no barrier, in a third such run, and in no other. In those three its own O, and its N except on a nitride, are crowded as its other fragments are. No other solid has a surface of its own, so the model can miss the growth of an oxide that ends a real window. The cycles ended sooner only where they repeated exactly, or were very slow to integrate. Any others are marked as still changing if their deposit varied by over 5% plus 0.005 atoms a nm² in the last 30, unless they swing. A swing's mean can depend on the time steps. Bare foreign adatoms that are under 1e-20 a site name no solid, unless the face also holds islands of them, or bare carbon chains.", "crowding": "A fragment's binding weakens as in DFT's layers of it, or of one with the same two or more atoms other than H, and steeply beyond the densest, which a small cell can make too sharp for a large ligand. Any other, and NH3, is raised by the layer's spreading pressure times its van der Waals footprint, and if it's volatile by at most its binding. Any attraction in DFT's layers is left out, unless single atoms gather into islands. A gas with a calculated vapour pressure counts as volatile above 1e-4 Pa, a sharp switch that can itself start or stop the growth. Only this cycle's own layers lend their curves, so another cycle on this face may crowd the same fragment differently. A molecule that may lie on top of the layer takes almost no room, so one that evaporates slowly can pile up past a layer. A metal complex's saddle is raised as its reactants are, and any other by the mean of its two sides. There are no hydrogen bonds between unlike species, so NH3 and H2O are hindered too much. In 5678 of our rev-vdW-DF2 calculations of a fragment or a saddle in a layer of another, made after this rule was chosen, the mean rise was 0.52 eV, and 0.80 eV by this rule, whose mean error was 0.50 eV (77% of the rises' mean size). 40% of those layers were of O, CO, Cl or F, and 75% on pure metals. A full layer can jam, since a step's products need their whole size in it, which can give a false lack of growth. Growth can be very sensitive to those sizes: making one residue 7% smaller cut one cycle's a hundredfold, and giving fragments that differ only in H their own sizes, in place of one, moved some onsets by over 200 K, in several functionals alike. The model also assumes that H crowds only H, that bare metal atoms crowd only each other, that a co-reactant's own O, N, halogen, Si, B, Al or Zn species crowd only each other (but for O beside a halide or oxide precursor), and that all the rest crowd each other. In DFT's layers those groups do crowd each other. The assumption stands in for a real layer's defects and for reactions on top of it, so the groups' amounts can add up to more than a real face holds. One further run has a single group. Where a layer was calculated in two cells, and its lone fragment binds more strongly in the wider one than in the narrower, that gain is left out, as is any smaller repulsion."}, "checks_against_measurements": ["This model missed our pass mark against published processes (70% of each outcome right, and temperatures within 50 K, better than guessing their median and 75% in order). So did an earlier version, whose cases guided its changes. It ran at its own doses, on flat faces, and is fitted to no case, but wasn't built blind to any. Growth counted, self-limited or not, at any temperature that the paper tried, unless one foreign solid stayed favoured. The figures are rev-vdW-DF2's. Its new cases are too few for a pass. Of 6 processes that grew the metal, it grew it in 3, but all of those are just old cases with one more dose. In 6 that grew an oxide or a nitride, it grew no metal, but nothing else either. For 7 precursors, its temperatures of decomposition were a mean 219 K from the published ones (42% of the absolute temperature; +162 K with its sign), or 120 K (23%; +40 K) if their carbon can become graphite, against 85 K for guessing their median. Many of the published ones are only upper bounds, and one is disputed. On the old cases, which are no test of the changes, it grew the metal in 19 of the 24 that did (RPBE in 4, and rev-vdW-DF2 in 2 if every adsorbate crowds every other), and wrongly in 3 of the 11 that didn't. It was off by 78 K (16%; +58 K) in 18 lowest reported temperatures of growth, against 47 K for guessing, and by 267 K (50%; +255 K) in 8 of decomposition, or 126 K (24%; +37 K) with graphite, against 86 K. Temperatures outside 50 to 650 °C count as those ends, and without graphite 9 of the 15 precursors didn't decompose below 650 °C. Most of the processes that grew the metal burn the ligands of Ru, Rh or Ir, and none confirms the model's growth from a chloride, or of a silicide or an aluminide.", "Against the tabulated enthalpies of 26 whole reactions of 12 precursors (halides, carbonyls and RuO₄), for each molecule of precursor, the mean absolute error was 1.57 eV (47% of the mean size) in rev-vdW-DF2, 1.59 (47%) in r²SCAN+rVV10, 1.94 (57%) in optB88-vdW and 1.76 (52%) in RPBE. Every one was too far uphill in every method, so the methods' spread doesn't show this error. VASP repeated three of them in all but RPBE, and was a further 0.05 to 0.36 eV uphill (2% to 13% of the error). In rev-vdW-DF2, 93 differences between them of over 0.3 eV (5.1 on average) were 15% off, and 95% had the right sign. So rev-vdW-DF2 missed our pass mark (0.5 eV and 15%). For 3 that burn two precursors' ligands, the mean absolute error was 5.53 eV (8.9% of the mean size) in rev-vdW-DF2, 4.46 (7.1%) in r²SCAN+rVV10, 5.67 (9.1%) in optB88-vdW and 4.88 (7.8%) in RPBE. So rev-vdW-DF2 missed our pass mark (the same).", "Against 15 barriers of small molecules on Ru, Rh, Ir and NiAl, derived from measurements (three are those of functionals that match molecular beams, one of them RPBE), the mean absolute error was 0.41 eV (46% of the mean size) in rev-vdW-DF2, 0.50 (55%) in r²SCAN+rVV10, 0.35 (39%) in optB88-vdW and 0.16 (18%) in RPBE. On average rev-vdW-DF2 put the 7 from the gas 0.56 eV (77%) too low, the 5 splittings on the surface 0.29 eV (31%) too low and the 3 recombinations 0.28 eV (22%) too high. In rev-vdW-DF2, 29 differences between them of over 0.2 eV (0.87 on average) were 58% off, and 86% had the right sign. So rev-vdW-DF2 missed our pass mark (0.2 eV and 25%, with differences under 50% off and 85% right in sign). RPBE met it. Trends between faces are barely tested. No measured case had a halogen, a precursor or a large ligand, or was on Mo or a silicide.", "Against 9 binding energies of H, O and small molecules on Ru, Rh and Ir, derived from measurements, the mean absolute error was 0.33 eV (29% of the mean size) in rev-vdW-DF2, 0.49 (43%) in r²SCAN+rVV10, 0.33 (29%) in optB88-vdW and 0.29 (25%) in RPBE. In rev-vdW-DF2, all of them were too strong. RPBE's error is mostly that of NH₃ and two alkanes, which it binds too weakly or not at all. In rev-vdW-DF2, 7 differences between them of over 0.2 eV (0.61 on average) were 25% off, and 100% had the right sign. So rev-vdW-DF2 missed our pass mark (0.2 eV and 25%, with differences under 50% off and 85% right in sign). Trends between faces are barely tested. No measured case had a halogen, a precursor or a large ligand, or was on Mo or a compound."], "this_network": {"fragments": 124, "steps": {"with a saddle": 189, "with no saddle on their lowest proposed path": 2, "with an estimated top": 6}, "layers": 19}, "how_steps_are_given": "Each functional's list is the reaction energy and the barrier (electronic, in eV), and log10 of the rate constant per second at 200, 300 and 400 °C. All are for the bare face, and count from reactants that lie apart, so crowding changes them. A rate is the constant times each reactant's coverage, and a landing's is for one site at its dose's pressure. The bonds and the prefactor are rev-vdW-DF2's, and the prefactor goes with the electronic barrier at 300 °C. The lists of fastest steps rank only scissions, chosen transfers and desorption, and not additions or most other reverse steps, which may be faster.", "cycle": {"simulation": "rev-vdW-DF2's at 400 °C", "outcome": "no growth of Mo, with solid C favoured", "route": "A closed route for one unit of film, which doesn't run at any useful rate. It's pieced together from the commonest steps in any of that simulation's cycles, with a preference for taking up a co-reactant and for ordinary by-products.", "net": {"reaction": "Mo(CH2CHCH2)Cp(CO)2(g) + 1/8 (CH3)3CNH2(g) → Mo(s) + 11/4 CH3CCH(g) + 1/8 CH3CN(g) + 2 CO(g)", "electronic energy, and free energy at 200, 300 and 400 °C with each gas at 1 bar, in eV": {"rev-vdW-DF2": [6.4, 3.0, 2.36, 1.72], "r²SCAN+rVV10": [6.75, 3.34, 2.7, 2.07], "optB88-vdW": [6.25, 2.84, 2.2, 1.57], "RPBE": [5.4, 2.0, 1.36, 0.72]}, "agreement": "The functionals agree on the sign at 300 °C, where they differ by up to 1.34 eV, or 62% of its mean size.", "by_other_methods": {"about": "Enthalpy at 298 K, partly from measurement. The gases and the solid's free atoms are in each method, in Gaussians, with rev-vdW-DF2's vibrations. The atoms condense by their elements' measured enthalpies of sublimation (CRC Handbook, 2000), and a compound forms from its elements in rev-vdW-DF2. It has no spin–orbit coupling, whose lowering of a heavy atom would put deposition further downhill. No rate or simulation uses it. Against the tabulated enthalpies of 12 reductions of gaseous halides and oxides by H₂, the mean absolute error was 0.46 eV (20% of the mean size) in ωB97M-V, 0.55 (23%) in ωB97M(2) and 0.35 (15%) in CCSD(T). So ωB97M-V missed our pass mark (0.5 eV and 15%). On the 26 reactions by which the slabs' methods were checked, the mean absolute error was 0.72 eV (21% of the mean size) in ωB97M-V, 0.85 (25%) in ωB97M(2) and 0.32 (9.4%) in CCSD(T). On the 3 that burn ligands, the mean absolute error was 1.68 eV (2.7% of the mean size) in ωB97M-V, 1.68 (2.7%) in ωB97M(2) and 0.32 (2.1%) in CCSD(T) (on the 1 that gave a value). No scored case had Rh or Ir.", "enthalpy_at_25_°C_eV": {"CCSD(T)": 4.68, "ωB97M-V": 4.38, "ωB97M(2)": 5.11}}}, "doses": [{"dose": "Mo(CH2CHCH2)Cp(CO)2", "sum": "Mo(CH2CHCH2)Cp(CO)2(g) + 1/8 C2* + H* → Mo(s) + 11/4 CH3CCH(g) + 2 CO(g)", "steps": [{"step": "Mo(CH2CHCH2)Cp(CO)2(g) → Mo(CH2CHCH2)Cp(CO)2*", "rev-vdW-DF2": [-5.17, 0.0, 3.7, 3.7, 3.6], "r²SCAN+rVV10": [-5.74, 0.0, 3.7, 3.7, 3.6], "optB88-vdW": [-4.85, 0.0, 3.7, 3.7, 3.6], "RPBE": [-2.33, 0.0, 3.7, 3.7, 3.6]}, {"step": "Mo(CH2CHCH2)Cp(CO)2* → MoCp(CO)2* + CH2CHCH2*", "note": "Its top isn't a converged saddle, but is held where a learned potential's was.", "rev-vdW-DF2": [-1.34, 0.14, 11.3, 11.6, 11.8], "r²SCAN+rVV10": [-1.46, 0.15, 11.2, 11.5, 11.7], "optB88-vdW": [-1.33, 0.1, 11.7, 11.9, 12.1], "RPBE": [-1.49, 0.12, 11.5, 11.7, 11.9], "log10_prefactor": 12.8}, {"step": "MoCp(CO)2* → MoCp(CO)* + CO*", "rev-vdW-DF2": [0.77, 0.92, 3.3, 5.1, 6.3], "r²SCAN+rVV10": [0.76, 0.96, 2.9, 4.7, 5.9], "optB88-vdW": [0.88, 0.9, 3.5, 5.2, 6.4], "RPBE": [1.12, 1.12, 2.6, 4.5, 5.9], "bonds_at_the_saddle": "Mo–C 2.69 Å", "log10_prefactor": 13.1}, {"step": "MoCp(CO)* → Mo(Cp)* + CO*", "rev-vdW-DF2": [0.57, 1.07, 1.7, 3.9, 5.5], "r²SCAN+rVV10": [0.62, 1.15, 0.8, 3.2, 4.9], "optB88-vdW": [0.5, 0.87, 3.8, 5.7, 7.0], "RPBE": [0.38, 0.38, 9.1, 10.1, 10.7], "bonds_at_the_saddle": "Mo–C 3.48 Å", "log10_prefactor": 13.3}, {"step": "Mo(Cp)* → Mo* + (Cp)*", "rev-vdW-DF2": [-0.03, 0.15, 11.0, 11.3, 11.5], "r²SCAN+rVV10": [-0.05, 0.18, 10.7, 11.1, 11.3], "optB88-vdW": [-0.07, 0.11, 11.4, 11.7, 11.9], "RPBE": [-0.12, 0.11, 11.4, 11.6, 11.8], "bonds_at_the_saddle": "Mo–C 3.27 Å", "log10_prefactor": 12.6}, {"step": "(Cp)* → CHCHCHCHCH*", "rev-vdW-DF2": [-0.53, 0.63, 6.7, 7.8, 8.6], "r²SCAN+rVV10": [-0.61, 0.65, 6.6, 7.7, 8.5], "optB88-vdW": [-0.52, 0.66, 6.4, 7.6, 8.4], "RPBE": [-0.46, 0.69, 6.2, 7.4, 8.2], "bonds_at_the_saddle": "C–C 2.00 Å", "log10_prefactor": 13.4}, {"step": "CHCHCHCHCH* → CHCHCCHCH* + H*", "rev-vdW-DF2": [-0.44, 0.43, 10.5, 11.0, 11.4], "r²SCAN+rVV10": [-0.53, 0.4, 10.7, 11.2, 11.6], "optB88-vdW": [-0.42, 0.48, 9.9, 10.5, 11.0], "RPBE": [-0.38, 0.49, 9.8, 10.5, 10.9], "bonds_at_the_saddle": "C–H 1.54 Å", "log10_prefactor": 14.8}, {"step": "CHCHCCHCH* → CHCHCCH* + CH*", "rev-vdW-DF2": [-0.7, 0.56, 7.8, 8.7, 9.4], "r²SCAN+rVV10": [-0.83, 0.51, 8.3, 9.2, 9.8], "optB88-vdW": [-0.64, 0.67, 6.5, 7.7, 8.6], "RPBE": [-0.72, 0.61, 7.2, 8.2, 9.0], "bonds_at_the_saddle": "C–C 1.90 Å", "log10_prefactor": 13.6}, {"step": "CHCHCCH* → C2H2* + CHC*", "rev-vdW-DF2": [-0.95, 0.41, 8.9, 9.6, 10.1], "r²SCAN+rVV10": [-1.09, 0.4, 9.0, 9.7, 10.2], "optB88-vdW": [-0.95, 0.46, 8.4, 9.2, 9.8], "RPBE": [-0.97, 0.46, 8.4, 9.2, 9.8], "bonds_at_the_saddle": "C–C 1.85 Å", "log10_prefactor": 13.2}, {"step": "C2H2* → 2 CH*", "times": "3/8", "rev-vdW-DF2": [-0.02, 1.07, 2.5, 4.4, 5.8], "r²SCAN+rVV10": [-0.13, 1.07, 2.5, 4.4, 5.8], "optB88-vdW": [-0.04, 1.06, 2.6, 4.5, 5.8], "RPBE": [-0.05, 1.07, 2.5, 4.4, 5.8], "bonds_at_the_saddle": "C–C 2.02 Å", "log10_prefactor": 13.8}, {"step": "C2H2* → CHC* + H*", "times": "5/8", "rev-vdW-DF2": [-0.03, 1.07, 3.5, 5.3, 6.5], "r²SCAN+rVV10": [-0.08, 1.12, 3.0, 4.8, 6.1], "optB88-vdW": [-0.01, 1.1, 3.2, 5.0, 6.3], "RPBE": [0.01, 1.12, 3.0, 4.9, 6.2], "bonds_at_the_saddle": "C–H 1.69 Å", "log10_prefactor": 14.7}, {"step": "CO* → CO(g)", "times": "2", "rev-vdW-DF2": [1.97, 1.97, -4.7, -1.1, 1.4], "r²SCAN+rVV10": [2.17, 2.17, -6.7, -2.8, -0.1], "optB88-vdW": [1.91, 1.91, -4.0, -0.5, 1.8], "RPBE": [1.45, 1.45, 0.9, 3.5, 5.3], "log10_prefactor": 16.2}, {"step": "Mo* → Mo(s)", "reaction_energy_eV": {"rev-vdW-DF2": -1.12, "r²SCAN+rVV10": -1.18, "optB88-vdW": -1.03, "RPBE": -0.99}}, {"step": "CHC* + CH* → CHCCH*", "times": "7/4", "rev-vdW-DF2": [0.78, 1.3, -0.9, 1.5, 3.2], "r²SCAN+rVV10": [0.92, 1.43, -2.2, 0.4, 2.3], "optB88-vdW": [0.83, 1.33, -1.2, 1.2, 3.0], "RPBE": [0.83, 1.33, -1.2, 1.2, 3.0], "bonds_at_the_saddle": "C–C 1.96 Å", "log10_prefactor": 12.9}, {"step": "CH2CHCH2* + H* → CH3CHCH2*", "rev-vdW-DF2": [0.69, 1.01, 2.5, 4.4, 5.8], "r²SCAN+rVV10": [0.79, 1.11, 1.4, 3.6, 5.1], "optB88-vdW": [0.61, 0.99, 2.8, 4.7, 6.0], "RPBE": [0.48, 0.92, 3.5, 5.3, 6.5], "bonds_at_the_saddle": "C–H 1.54 Å", "log10_prefactor": 13.3}, {"step": "CH3CHCH2* → CH3CHCH* + H*", "rev-vdW-DF2": [-0.51, 0.4, 10.2, 10.8, 11.2], "r²SCAN+rVV10": [-0.56, 0.43, 9.9, 10.5, 11.0], "optB88-vdW": [-0.48, 0.44, 9.8, 10.5, 10.9], "RPBE": [-0.47, 0.43, 10.0, 10.6, 11.0], "bonds_at_the_saddle": "C–H 1.61 Å", "log10_prefactor": 14.3}, {"step": "CH3CHCH* → CH3CCH* + H*", "note": "Its lowest proposed path had no saddle. Any further barrier is the height of a pose on that path over the lowest one.", "rev-vdW-DF2": [-1.19, 0.0, 13.0, 13.1, 13.1], "r²SCAN+rVV10": [-1.3, 0.0, 13.0, 13.1, 13.1], "optB88-vdW": [-1.16, 0.0, 13.0, 13.1, 13.1], "RPBE": [-1.14, 0.0, 13.0, 13.1, 13.1], "log10_prefactor": 13.1}, {"step": "CHCCH* + H* → CH2CCH*", "times": "7/4", "rev-vdW-DF2": [0.33, 1.02, 2.4, 4.3, 5.6], "r²SCAN+rVV10": [0.42, 1.08, 1.7, 3.7, 5.2], "optB88-vdW": [0.25, 1.06, 2.0, 4.0, 5.4], "RPBE": [0.17, 1.02, 2.4, 4.3, 5.6], "bonds_at_the_saddle": "C–H 1.44 Å", "log10_prefactor": 13.3}, {"step": "CH2CCH* + H* → CH3CCH*", "times": "7/4", "rev-vdW-DF2": [-0.11, 0.55, 7.2, 8.3, 9.0], "r²SCAN+rVV10": [-0.1, 0.6, 6.7, 7.8, 8.6], "optB88-vdW": [-0.16, 0.58, 6.9, 8.0, 8.8], "RPBE": [-0.22, 0.56, 7.1, 8.2, 9.0], "bonds_at_the_saddle": "C–H 1.64 Å", "log10_prefactor": 13.1}, {"step": "CH3CCH* → CH3CCH(g)", "times": "11/4", "rev-vdW-DF2": [4.03, 4.03, -24.8, -17.5, -12.3], "r²SCAN+rVV10": [4.36, 4.36, -28.4, -20.4, -14.8], "optB88-vdW": [3.89, 3.89, -23.4, -16.2, -11.3], "RPBE": [3.09, 3.09, -14.9, -9.3, -5.3], "log10_prefactor": 17.9}, {"step": "C2* + H* → CHC*", "times": "1/8", "rev-vdW-DF2": [0.15, 1.15, 1.3, 3.4, 4.9], "r²SCAN+rVV10": [0.21, 1.24, 0.4, 2.6, 4.2], "optB88-vdW": [0.14, 1.19, 0.9, 3.0, 4.6], "RPBE": [0.1, 1.15, 1.3, 3.4, 4.9], "bonds_at_the_saddle": "C–H 1.39 Å", "log10_prefactor": 13.5}]}, {"dose": "(CH3)3CNH2", "sum": "1/8 (CH3)3CNH2(g) → 1/8 CH3CN(g) + 1/8 C2* + H*", "steps": [{"step": "(CH3)3CNH2(g) → (CH3)3CNH2*", "times": "1/8", "rev-vdW-DF2": [-1.34, 0.0, 5.0, 4.9, 4.9], "r²SCAN+rVV10": [-1.49, 0.0, 5.0, 4.9, 4.9], "optB88-vdW": [-1.4, 0.0, 5.0, 4.9, 4.9], "RPBE": [-0.36, 0.0, 4.2, 3.8, 3.5]}, {"step": "(CH3)3CNH2* → (CH3)3CNH* + H*", "times": "1/8", "rev-vdW-DF2": [-0.88, 0.67, 7.3, 8.3, 8.9], "r²SCAN+rVV10": [-0.97, 0.68, 7.2, 8.2, 8.9], "optB88-vdW": [-0.83, 0.75, 6.5, 7.6, 8.4], "RPBE": [-0.57, 0.92, 4.7, 6.1, 7.1], "bonds_at_the_saddle": "N–H 1.34 Å", "log10_prefactor": 14.2}, {"step": "(CH3)3CNH* → (CH3)3CN* + H*", "times": "1/8", "rev-vdW-DF2": [-1.12, 0.32, 11.5, 11.9, 12.1], "r²SCAN+rVV10": [-1.22, 0.32, 11.5, 11.9, 12.1], "optB88-vdW": [-1.13, 0.36, 11.1, 11.5, 11.8], "RPBE": [-1.04, 0.35, 11.2, 11.6, 11.9], "bonds_at_the_saddle": "N–H 1.27 Å", "log10_prefactor": 14.6}, {"step": "(CH3)3CN* → CH3C(CH2)(CH3)N* + H*", "times": "1/8", "rev-vdW-DF2": [-0.26, 0.86, 5.0, 6.4, 7.3], "r²SCAN+rVV10": [-0.32, 0.9, 4.6, 6.0, 7.0], "optB88-vdW": [-0.15, 0.95, 4.1, 5.6, 6.7], "RPBE": [-0.01, 1.01, 3.5, 5.1, 6.2], "bonds_at_the_saddle": "C–H 1.56 Å", "log10_prefactor": 14.0}, {"step": "CH3C(CH2)(CH3)N* → CH3C(CH3)N* + CH2*", "times": "1/8", "rev-vdW-DF2": [-0.21, 0.54, 8.3, 9.2, 9.9], "r²SCAN+rVV10": [-0.28, 0.55, 8.2, 9.1, 9.8], "optB88-vdW": [-0.18, 0.57, 8.0, 9.0, 9.7], "RPBE": [-0.23, 0.59, 7.7, 8.7, 9.5], "bonds_at_the_saddle": "C–C 2.11 Å", "log10_prefactor": 14.0}, {"step": "CH3C(CH3)N* → CH3C(CH2)N* + H*", "times": "1/8", "rev-vdW-DF2": [-0.66, 0.54, 8.2, 8.9, 9.5], "r²SCAN+rVV10": [-0.76, 0.51, 8.5, 9.2, 9.7], "optB88-vdW": [-0.56, 0.62, 7.3, 8.2, 8.9], "RPBE": [-0.49, 0.67, 6.8, 7.8, 8.5], "bonds_at_the_saddle": "C–H 1.44 Å", "log10_prefactor": 13.7}, {"step": "CH3C(CH2)N* → CH3C(CH)N* + H*", "times": "1/8", "rev-vdW-DF2": [-0.41, 0.45, 9.5, 10.1, 10.6], "r²SCAN+rVV10": [-0.47, 0.46, 9.3, 10.0, 10.5], "optB88-vdW": [-0.41, 0.48, 9.1, 9.8, 10.4], "RPBE": [-0.39, 0.47, 9.3, 10.0, 10.5], "bonds_at_the_saddle": "C–H 1.56 Å", "log10_prefactor": 14.1}, {"step": "CH3C(CH)N* → CH3CN* + CH*", "times": "1/8", "rev-vdW-DF2": [-0.65, 0.61, 7.2, 8.3, 9.0], "r²SCAN+rVV10": [-0.81, 0.57, 7.7, 8.7, 9.4], "optB88-vdW": [-0.59, 0.69, 6.4, 7.6, 8.5], "RPBE": [-0.64, 0.69, 6.4, 7.5, 8.4], "bonds_at_the_saddle": "C–C 1.95 Å", "log10_prefactor": 13.7}, {"step": "CH3CN* → CH3CN(g)", "times": "1/8", "rev-vdW-DF2": [3.22, 3.22, -16.6, -10.7, -6.6], "r²SCAN+rVV10": [3.49, 3.49, -19.5, -13.1, -8.6], "optB88-vdW": [3.1, 3.1, -15.4, -9.7, -5.7], "RPBE": [2.25, 2.25, -6.2, -2.1, 0.7], "log10_prefactor": 17.6}, {"step": "CH2* → CH* + H*", "times": "1/8", "rev-vdW-DF2": [-0.77, 0.17, 11.3, 11.5, 11.6], "r²SCAN+rVV10": [-0.85, 0.16, 11.4, 11.5, 11.7], "optB88-vdW": [-0.77, 0.2, 11.0, 11.2, 11.4], "RPBE": [-0.75, 0.18, 11.2, 11.4, 11.5], "bonds_at_the_saddle": "C–H 1.51 Å", "log10_prefactor": 13.0}, {"step": "CH* → C* + H*", "times": "1/4", "rev-vdW-DF2": [-0.01, 1.11, 2.3, 4.2, 5.5], "r²SCAN+rVV10": [-0.03, 1.18, 1.5, 3.5, 4.9], "optB88-vdW": [0.04, 1.17, 1.6, 3.6, 5.0], "RPBE": [0.16, 1.24, 0.9, 3.0, 4.5], "bonds_at_the_saddle": "C–H 1.53 Å", "log10_prefactor": 13.9}, {"step": "2 C* → C2*", "times": "1/8", "rev-vdW-DF2": [-0.13, 1.65, -4.3, -1.3, 0.9], "r²SCAN+rVV10": [-0.1, 1.72, -5.0, -1.9, 0.4], "optB88-vdW": [-0.21, 1.57, -3.5, -0.6, 1.4], "RPBE": [-0.35, 1.39, -1.5, 1.1, 2.8], "bonds_at_the_saddle": "C–C 2.06 Å", "log10_prefactor": 13.2}]}]}, "competing_reactions": {"fastest_steps_of_each_reactant_and_ligand": {"Mo(CH2CHCH2)Cp(CO)2*": [{"step": "Mo(CH2CHCH2)Cp(CO)2* → MoCp(CO)2* + CH2CHCH2*", "values": "as above"}, {"step": "Mo(CH2CHCH2)Cp(CO)2* → Mo(CH2CHCH)Cp(CO)2* + H*", "rev-vdW-DF2": [-1.14, 0.46, 9.8, 10.5, 11.0], "r²SCAN+rVV10": [-1.17, 0.46, 9.8, 10.5, 10.9], "optB88-vdW": [-1.14, 0.51, 9.3, 10.1, 10.6], "RPBE": [-1.17, 0.54, 9.0, 9.8, 10.4], "bonds_at_the_saddle": "C–H 1.59 Å", "log10_prefactor": 14.5}, {"step": "Mo(CH2CHCH2)Cp(CO)2* → Mo(CH2CHCH2)Cp(CO)* + CO*", "rev-vdW-DF2": [-0.02, 0.38, 8.9, 9.7, 10.2], "r²SCAN+rVV10": [-0.06, 0.42, 8.5, 9.3, 9.9], "optB88-vdW": [-0.1, 0.35, 9.3, 9.9, 10.4], "RPBE": [-0.27, 0.4, 8.7, 9.5, 10.0], "bonds_at_the_saddle": "Mo–C 2.74 Å", "log10_prefactor": 13.0}, {"step": "Mo(CH2CHCH2)Cp(CO)2* → Mo(CH2CHCH2)Cp(CO)2(g)", "rev-vdW-DF2": [5.17, 5.17, -35.8, -26.0, -19.1], "r²SCAN+rVV10": [5.74, 5.74, -41.9, -31.0, -23.4], "optB88-vdW": [4.85, 4.85, -32.4, -23.2, -16.7], "RPBE": [2.33, 2.33, -5.5, -1.0, 2.2], "log10_prefactor": 19.5}], "(CH3)3CNH2*": [{"step": "(CH3)3CNH2* → (CH3)3CNH* + H*", "values": "as above"}, {"step": "(CH3)3CNH2* → CH3C(CH2)(CH3)NH2* + H*", "rev-vdW-DF2": [-0.56, 0.64, 6.9, 7.8, 8.5], "r²SCAN+rVV10": [-0.65, 0.66, 6.7, 7.7, 8.3], "optB88-vdW": [-0.47, 0.72, 6.0, 7.1, 7.9], "RPBE": [-0.25, 0.87, 4.5, 5.8, 6.8], "bonds_at_the_saddle": "C–H 1.54 Å", "log10_prefactor": 13.4}, {"step": "(CH3)3CNH2* → (CH3)3CNH2(g)", "rev-vdW-DF2": [1.34, 1.34, 3.3, 5.6, 7.2], "r²SCAN+rVV10": [1.49, 1.49, 1.7, 4.3, 6.1], "optB88-vdW": [1.4, 1.4, 2.7, 5.1, 6.8], "RPBE": [0.36, 0.36, 13.0, 13.1, 13.1], "log10_prefactor": 17.4}], "CH2CHCH2*": [{"step": "CH2CHCH2* → CH2CHCH* + H*", "rev-vdW-DF2": [-0.37, 0.53, 9.2, 10.0, 10.6], "r²SCAN+rVV10": [-0.41, 0.58, 8.7, 9.6, 10.3], "optB88-vdW": [-0.37, 0.54, 9.1, 9.9, 10.5], "RPBE": [-0.35, 0.57, 8.9, 9.7, 10.4], "bonds_at_the_saddle": "C–H 1.76 Å", "log10_prefactor": 14.7}], "(Cp)*": [{"step": "(Cp)* → CHCHCHCHCH*", "values": "as above"}, {"step": "(Cp)* → cyclo[CCHCHCHCH]* + H*", "rev-vdW-DF2": [-0.31, 0.75, 6.2, 7.3, 8.2], "r²SCAN+rVV10": [-0.41, 0.75, 6.2, 7.4, 8.2], "optB88-vdW": [-0.29, 0.8, 5.7, 6.9, 7.8], "RPBE": [-0.27, 0.78, 5.9, 7.1, 8.0], "bonds_at_the_saddle": "C–H 1.51 Å", "log10_prefactor": 14.0}], "CO*": [{"step": "CO* → C* + O*", "rev-vdW-DF2": [-1.73, 0.83, 3.9, 5.4, 6.4], "r²SCAN+rVV10": [-1.88, 0.9, 3.1, 4.7, 5.8], "optB88-vdW": [-1.71, 0.82, 4.0, 5.4, 6.4], "RPBE": [-1.4, 1.03, 1.8, 3.6, 4.9], "bonds_at_the_saddle": "C–O 1.88 Å", "log10_prefactor": 12.7}, {"step": "CO* → CO(g)", "values": "as above"}]}, "the_precursor_alone": {"about": "One dose and purge of the precursor on the clean face at 400 °C, in rev-vdW-DF2's simulation.", "gases_given_off_less_taken_up_per_nm2": {"H2(g)": 4.1, "Mo(CH2CHCH2)Cp(CO)2(g)": -1.6}, "left_on_each_nm2": {"C2*": 2.4, "MoCp(CO)2*": 1.5, "C*": 0.51, "O*": 0.16}, "one_of_its_routes": "Mo(CH2CHCH2)Cp(CO)2(g) → MoCp(CO)2* + 5/2 H2(g) + 3/2 C2*", "steps": [{"step": "Mo(CH2CHCH2)Cp(CO)2(g) → Mo(CH2CHCH2)Cp(CO)2*", "values": "as above"}, {"step": "Mo(CH2CHCH2)Cp(CO)2* → MoCp(CO)2* + CH2CHCH2*", "values": "as above"}, {"step": "CH2CHCH2* → CH2CHCH* + H*", "values": "as above"}, {"step": "CH2CHCH* → CHCHCH* + H*", "rev-vdW-DF2": [-0.43, 0.39, 10.3, 10.8, 11.2], "r²SCAN+rVV10": [-0.51, 0.4, 10.2, 10.7, 11.1], "optB88-vdW": [-0.37, 0.41, 10.0, 10.6, 11.0], "RPBE": [-0.35, 0.4, 10.1, 10.7, 11.1], "bonds_at_the_saddle": "C–H 1.53 Å", "log10_prefactor": 14.2}, {"step": "CHCHCH* → C2H2* + CH*", "rev-vdW-DF2": [-1.16, 0.17, 11.2, 11.5, 11.7], "r²SCAN+rVV10": [-1.32, 0.15, 11.5, 11.8, 11.9], "optB88-vdW": [-1.18, 0.18, 11.1, 11.5, 11.7], "RPBE": [-1.22, 0.16, 11.4, 11.6, 11.9], "bonds_at_the_saddle": "C–C 1.84 Å", "log10_prefactor": 13.1}, {"step": "C2H2* → CHC* + H*", "values": "as above"}, {"step": "CHC* → C2* + H*", "rev-vdW-DF2": [-0.15, 1.0, 3.8, 5.5, 6.6], "r²SCAN+rVV10": [-0.21, 1.02, 3.6, 5.3, 6.5], "optB88-vdW": [-0.14, 1.05, 3.3, 5.1, 6.3], "RPBE": [-0.1, 1.05, 3.3, 5.0, 6.3], "bonds_at_the_saddle": "C–H 1.39 Å", "log10_prefactor": 14.3}, {"step": "CH* → C* + H*", "values": "as above"}, {"step": "2 C* → C2*", "times": "1/2", "values": "as above"}, {"step": "2 H* → H2*, with no saddle by assumption", "times": "5/2", "note": "Many starts of H2* fell apart as they relaxed on the learned potential PET-MAD, so the simulation lets it split and rejoin with no saddle, beside any path that has one. DFT didn't test that.", "reaction_energy_eV": {"rev-vdW-DF2": 1.01, "r²SCAN+rVV10": 1.13, "optB88-vdW": 0.99, "RPBE": 0.95}}, {"step": "H2* → H2(g)", "times": "5/2", "rev-vdW-DF2": [0.4, 0.4, 10.5, 11.1, 11.6], "r²SCAN+rVV10": [0.49, 0.49, 9.5, 10.3, 10.9], "optB88-vdW": [0.35, 0.35, 11.0, 11.6, 11.9], "RPBE": [0.21, 0.21, 12.6, 12.8, 13.0], "log10_prefactor": 14.7}]}, "by_thermodynamics": {"about": "Each reactant's most favourable overall reaction by itself or with the film, whatever its rate, among the calculated solids and this network's gases, by rev-vdW-DF2's free energy at 300 °C.", "Mo(CH2CHCH2)Cp(CO)2": {"reaction": "20 Mo(s) + Mo(CH2CHCH2)Cp(CO)2(g) → 10 Mo2C(s) + MoO2(s) + 5 H2(g)", "electronic energy, and free energy at 200, 300 and 400 °C with each gas at 1 bar, in eV": {"rev-vdW-DF2": [-9.21, -12.23, -12.58, -12.96], "r²SCAN+rVV10": [-8.45, -11.48, -11.83, -12.21], "optB88-vdW": [-8.87, -11.89, -12.24, -12.62], "RPBE": [-5.31, -8.34, -8.69, -9.06]}, "agreement": "The functionals agree on the sign at 300 °C, where they differ by up to 3.89 eV, or 34% of its mean size."}, "(CH3)3CNH2": {"reaction": "10 Mo(s) + (CH3)3CNH2(g) → 4 Mo2C(s) + Mo2N(s) + 11/2 H2(g)", "electronic energy, and free energy at 200, 300 and 400 °C with each gas at 1 bar, in eV": {"rev-vdW-DF2": [-1.01, -4.74, -5.25, -5.78], "r²SCAN+rVV10": [-0.18, -3.91, -4.42, -4.95], "optB88-vdW": [-0.9, -4.63, -5.13, -5.66], "RPBE": [0.59, -3.14, -3.65, -4.18]}, "agreement": "The functionals agree on the sign at 300 °C, where they differ by up to 1.60 eV, or 35% of its mean size."}}, "decomposition_in_the_gas": {"method": "Single points in Gaussian bases in our DFT code, on PBE0-D3(BJ) structures, for the single steps that a search with the learned potential OrbMol-v2 found likeliest. Saddles have transition-state theory's rates, and bonds that break without one a ceiling, from rejoining at every collision. The rates are for 10 Pa of the vapour in 100 Pa of N2, and are forward ones alone, so less is lost where the products rejoin. Surfaces, chains and routes of several steps aren't counted, and can be far faster. Against 5 measured rates of silanes' and aluminium alkyls' eliminations at high pressure, the rates were off by a mean factor of 18.1 in ωB97M-V, 19.8 in PBE0-D3(BJ) and 86.0 in r²SCAN-D4. As free-energy barriers, in ωB97M-V, 8 differences between them of over 0.2 eV (0.68 on average) were 29% off, and 100% had the right sign. So ωB97M-V missed our pass mark (tenfold, with differences under 50% off and 85% right in sign). No transition metal's rate was checked, nor the slowing at low pressure. These rates aren't in the simulation.", "Mo(CH2CHCH2)Cp(CO)2": {"fastest_at_400_°C": "Mo(CH2CHCH2)Cp(CO)2 → Mo(CH2CHCH2)Cp(CO) + CO", "log10 of a ceiling on the calculated channels' forward rate per second at 200, 300 and 400 °C": {"ωB97M-V": [-2.1, 1.5, 4.0], "PBE0-D3(BJ)": [-6.0, -1.7, 1.3], "r²SCAN-D4": [-6.8, -2.4, 0.7], "ωB97M(2)": [-4.1, -0.2, 2.6], "CCSD(T)": [-3.4, 0.4, 3.1]}}, "(CH3)3CNH2": {"fastest_at_400_°C": "(CH3)3CNH2 → CH3C(CH3)NH2 + CH3", "log10 of a ceiling on the calculated channels' forward rate per second at 200, 300 and 400 °C": {"ωB97M-V": [-17.9, -11.6, -7.0], "PBE0-D3(BJ)": [-16.1, -9.9, -5.6], "r²SCAN-D4": [-13.8, -7.9, -3.9], "ωB97M(2)": [-18.6, -12.3, -7.6], "CCSD(T)": [-18.3, -11.8, -7.1]}}}}, "simulated_growth": {"about": "Simulated every 25 °C. Growth is the metal's atoms a nm² in the last cycle, and counts from 0.15. It's unlimited, as in chemical vapour deposition, if it's over 30 or if a dose of the precursor by itself still deposits over a quarter as much after 200 to 1,900 s of it, on the shared steps, which lack any traps or routes that this cycle's add. That deposit may then still be changing, by tenfold or more. What one reactant deposits otherwise is named at about that share, and etching is a net loss of the metal. Such rates assume an endless supply of gas. Self-limited growth needn't be saturated, since the cycle may clear the residues that stop a reactant by itself. A window is where growth is self-limited, the metal's share of the deposit is within 9 at.% of the film's, the precursor doesn't go on depositing with its residues, and no foreign solid is named. One is named only if it's favoured at the end of every dose (in unlimited growth, of the precursor's), among the elements and the incomplete set of compounds, nearly all binary, that were calculated. The face also has to hold over one atom a nm² of each of its foreign elements, even if only in whole ligands, so a solid may be favoured within a window too. Of several, the one that gains most for each of its atoms is named, though another may be more stable. All four functionals put every checked deposition from a halide, a carbonyl or RuO4 too far uphill, by about half of its enthalpy's mean size, so a lack of growth, or etching, may be false even where they agree.", "doubt": "As the precursor lands, a ligand already lets go of much of its hold on the metal, so its binding includes that, and its first barriers aren't those of the whole molecule. Whether a search finds such a form is partly chance, and can make similar precursors' binding differ by over 2 eV. The precursor's carbon has no sink in the model's main runs, so any that stays shuts the face, and limits the growth by assumption. A lack of deposition by the precursor alone, or a window's upper end, is therefore no sign that it's stable. In the other limit, if its carbon can also become graphite with no barrier, which may be too easy, the precursor alone first goes on depositing at 525 °C in rev-vdW-DF2. Only bare C atoms and chains become graphite, so any other fragments can jam the face, and delay that by over 100 K.", "rev-vdW-DF2": {"outcomes": {"50 to 650 °C": "no growth of Mo, with solid C favoured"}, "°C": [100, 150, 200, 250, 300, 350, 400], "Mo in a cycle": [0, 0, 0, 0, 0, 0, 0], "Mo from the precursor alone, with no sink for its carbon": [0, 0, 0, 0, 0, 0, 0], "Mo from the precursor alone, if its residues can form solids, and its carbon graphite, with no barrier": [0, 0, 0, 0, 0, 0, 0], "C left in broken ligands by its first dose": [4.9, 4.8, 4.7, 4.7, 4.8, 4.8, 5.2], "at_400_°C_where_the_cycles_give_no_growth": {"left_on_each_nm2": {"C2*": 2.3, "MoCp(CO)2*": 1.5, "C*": 0.51, "O*": 0.068}, "most_limiting_step": "The face is still slowly filling with C, of which the doses remove less than they bring."}}, "r²SCAN+rVV10": {"outcomes": {"50 to 650 °C": "no growth of Mo, with solid C favoured"}, "°C": [100, 150, 200, 250, 300, 350, 400], "Mo in a cycle": [0, 0, 0, 0, 0, 0, 0], "Mo from the precursor alone, with no sink for its carbon": [0, 0, 0, 0, 0, 0, 0], "Mo from the precursor alone, if its residues can form solids, and its carbon graphite, with no barrier": [0, 0, 0, 0, 0, 0, 0], "C left in broken ligands by its first dose": [4.9, 4.8, 4.7, 4.7, 4.7, 4.8, 4.9], "at_400_°C_where_the_cycles_give_no_growth": {"left_on_each_nm2": {"C2*": 2.3, "MoCp(CO)2*": 1.6, "C*": 0.23, "O*": 0.052}, "most_limiting_step": "None was found within a few cycles, but making C* + O* → CO* ten times faster both ways helps later. Over the last 20 of 200 more cycles the mean growth is 1.4e-07 with that haste, and 6.6e-08 without. No other step was followed so long."}}, "optB88-vdW": {"outcomes": {"50 to 650 °C": "no growth of Mo, with solid C favoured"}, "°C": [100, 150, 200, 250, 300, 350, 400], "Mo in a cycle": [0, 0, 0, 0, 0, 0, 0], "Mo from the precursor alone, with no sink for its carbon": [0, 0, 0, 0, 0, 0, 0], "Mo from the precursor alone, if its residues can form solids, and its carbon graphite, with no barrier": [0, 0, 0, 0, 0, 0, 0], "C left in broken ligands by its first dose": [4.9, 4.7, 4.7, 4.7, 4.8, 4.9, 5.4], "at_400_°C_where_the_cycles_give_no_growth": {"left_on_each_nm2": {"C2*": 2.4, "MoCp(CO)2*": 1.5, "C*": 0.62, "O*": 0.056}, "most_limiting_step": "The face is still slowly filling with C, of which the doses remove less than they bring."}}, "RPBE": {"outcomes": {"50 to 650 °C": "no growth of Mo, with solid C favoured"}, "°C": [100, 150, 200, 250, 300, 350, 400], "Mo in a cycle": [0, 0, 0, 0, 0, 0, 0], "Mo from the precursor alone, with no sink for its carbon": [0, 0, 0, 0, 0, 0, 0], "Mo from the precursor alone, if its residues can form solids, and its carbon graphite, with no barrier": [0, 0, 0, 0, 0, 2.4, 21], "C left in broken ligands by its first dose": [4.5, 4.5, 4.5, 4.5, 4.6, 5.3, 8.5], "at_400_°C_where_the_cycles_give_no_growth": {"left_on_each_nm2": {"C2*": 5.8, "C*": 0.94, "O*": 0.088}, "most_limiting_step": "The face is still slowly filling with C, of which the doses remove less than they bring."}}, "rev-vdW-DF2, if every adsorbate crowds every other": {"50 to 100 °C": "no growth of Mo, with solid MoC favoured", "125 to 650 °C": "no growth of Mo, with solid C favoured"}}, "one_simulated_cycle": {"about": "Cycle 100 of rev-vdW-DF2's simulation at 400 °C, on each nm². Only the largest amounts are given.", "doses": [{"dose": "Mo(CH2CHCH2)Cp(CO)2", "gases_given_off_less_taken_up": {}, "left_after_its_purge": {"C2*": 2.3, "MoCp(CO)2*": 1.5, "C*": 0.51, "O*": 0.068}}, {"dose": "(CH3)3CNH2", "gases_given_off_less_taken_up": {}, "left_after_its_purge": {"C2*": 2.3, "MoCp(CO)2*": 1.5, "C*": 0.51, "O*": 0.068}}]}, "simulated_window_up_to_400_°C": {"rev-vdW-DF2": "none", "r²SCAN+rVV10": "none", "optB88-vdW": "none", "RPBE": "none", "agreement": "No functional has one.", "rev-vdW-DF2, if every adsorbate crowds every other": "none"}}